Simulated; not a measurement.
{"formula": "CeU3O8", "space_group": "Cmmm", "property": "band gap", "method": {"name": "HSE06, without phonons or spin–orbit coupling", "program": "dft", "known_error": "We have no test on such magnets, and in our tests on four magnetic dioxides of actinides HSE06 missed the measured gap by 0.3 eV on average."}, "notes": ["HSE06 with spin–orbit coupling isn't set up here for magnets.", "Spin–orbit coupling, which is left out, splits a partly filled f shell, and may change this gap markedly.", "Coordinates of k are in the reciprocal axes of the conventional cell.", "The remaining notes are on the crystal's structure and ground state.", "The ground state's moments on uranium are the spins alone, without the orbital moments that spin–orbit coupling brings. The real moments on uranium, and their order, may be quite different, or they may vanish.", "r²SCAN+U can choose the wrong magnetic order, or give one to a crystal that really has none."], "caution": "The crystal's structure or ground state is in some doubt; see the notes after the results.", "structure": {"cell": {"a": 7.729, "b": 10.938, "c": 3.886}, "sites": [["Ce", "2a", 0, 0, 0], ["U", "2b", 0.5, 0, 0], ["U", "4f", 0.25, 0.25, 0.5], ["O", "4j", 0, 0.1354, 0.5], ["O", "4j", 0, 0.3825, 0.5], ["O", "8p", 0.2355, 0.3744, 0]], "relaxed_in": "r²SCAN+U (U = 1 eV on Ce and 1 eV on uranium)", "starting_structure": "a calculated one, made by putting other elements into a structure from the Materials Project or the Crystallography Open Database and relaxing it with the learned potential PET-OMat"}, "values": {"band_gap_eV": 1.13, "gap_type": "direct", "valence_top_at": "zone-boundary point k = (0.5, 0.5, 0.5)", "conduction_bottom_at": "zone-boundary point k = (0.5, 0.5, 0.5)", "least_direct_gap_eV": 1.13, "band_gap_with_spin_orbit_eV": null, "sizes_of_the_largest_moments_within_atomic_spheres_μB": {"U": 1.7, "Ce": 0.92}}, "ground_state": {"method": "r²SCAN+U", "program": "dft", "energy_above_hull_meV_per_atom": 0, "band_gap_eV": 0.0, "band_gap_with_spin_orbit_eV": 0.0, "magnetic_order": "ferromagnetic", "kind_of_order_is_decided_in_this_method": false}, "notes_on_the_results": {"notes": ["Both edges belong to the majority spin.", "The structure was relaxed as a metal's, since r²SCAN+U leaves it no gap.", "The remaining notes are on the crystal's structure and ground state.", "The magnetic order is undecided, since the lowest states are too close to rank with confidence.", "The gap depends on the order: in r²SCAN+U and on the same k-points, another state, with opposed spins and no net moment, has a gap of 0.32 eV.", "An order of the f orbitals strains the crystal by up to 0.5% and shifts atoms by up to 0.09 Å, which is averaged out in the structure that is given.", "The crystal comes out as a metal with its U, which suits insulators: a U favours moments, and an order of charges or orbitals that would open a gap can be missed.", "Spin–orbit coupling takes the ground state's density of states at the Fermi level from 0.09 to 0.07 per eV per atom."]}, "run_times": {"this_property": ["HSE06 single point with band energies, 3 runs (12 atoms, 96 k-points, spin-polarised): from 29 min (bands at 6 k-points) to 62 min (bands at 7 k-points) on 16 vCPUs (Intel Xeon), summing to 2.5 h.", "PBEsol+U single point, with its SCF unconverged (12 atoms, 16 k-points, spin-polarised): 3.3 min on 4 vCPUs (Intel Xeon).", "PBEsol+U single point, 2 runs (12 atoms, 16 k-points, spin-polarised): 35 s to 5.9 min each on 4 vCPUs (Intel Xeon).", "PBEsol+U search for the lowest filling of the orbitals (12 atoms, 16 k-points, spin-polarised, light settings): 2.4 min on 4 vCPUs (Intel Xeon).", "Together these used 40 vCPU-hours."]}}